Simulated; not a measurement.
{"formula": "K3PuP2S8", "space_group": "P2_1/c", "property": "orbital make-up of the electronic states", "method": {"name": "r²SCAN+rVV10, with Löwdin's projections of the states", "program": "our DFT code", "known_error": "In our tests on 61 crystals, our DFT code and VASP agreed within 0.05 eV on a centre and 1 point on a share nine times in ten, but another choice of orbitals often changes a share by 10 to 60% of itself, and typically moves a centre by 0.1 eV, or by 0.3 for an early metal's d and 0.7 for a metal's p."}, "notes": ["Our DFT code projects the states on free atoms' orbitals, made orthogonal by Löwdin's method, and our own script averages over energy, so counts and shares are approximate.", "A shell's centre is the mean energy of the middle 80% of its filled states, over all its element's atoms, and its marks are the means around their 10% and 90% points. Its count includes its share of the bonds, so a formally empty shell has one too.", "Energies are from the valence-band top, and states are counted down to −12 eV, or −17 for K 3p, Pu 6d, P 3p and S 3p. A shell may have gaps between its marks, so its centre is a mean and needn't be a level. Weight in a distant band can pull a mark far out, and the centre too.", "In reality the 5f states of Pu are much changed by spin–orbit coupling and by correlation, which are left out, so their figures are only a rough guide.", "The shares of the highest filled and the lowest empty state are means over any states that are degenerate with them. Those within 0.3 eV can differ, since a flatter band nearby can outweigh that state.", "The rest of the states lies in shells that aren't named, such as most elements' outer s, or in no orbital, as between the atoms. Most metals' empty p shells aren't projected on, so their neighbours' counts and shares take in part of that weight.", "The d shell of Pu is wide enough to take in part of the neighbours' states, so its weight in the filled states can be too high.", "The remaining notes are on the crystal's structure and ground state.", "A partly filled 5f shell has several states in r²SCAN, and a calculation can end in one that is up to 0.1 eV per atom above the lowest, with another gap and another ranking of the magnetic orders.", "r²SCAN puts the filled 5f levels of plutonium too high and the empty ones too low, so the real gap may be much wider than r²SCAN's.", "With spin–orbit coupling a gap in r²SCAN+rVV10 is usually too narrow, so it needn't be nearer the real one than the gap without.", "r²SCAN+rVV10 can choose the wrong magnetic order, or give one to a crystal that really has none."], "caution": "The crystal's structure or ground state is in some doubt; see the notes after the results.", "values": {"filled_shells": {"K 3p": {"electrons_per_atom": 6.0, "centre_eV": -13.81, "lower_mark_eV": -14.0, "upper_mark_eV": -13.2}, "Pu 6d": {"electrons_per_atom": 2.0, "centre_eV": null, "lower_mark_eV": null, "upper_mark_eV": -1.6}, "Pu 5f": {"electrons_per_atom": 5.3, "centre_eV": -0.72, "lower_mark_eV": -1.8, "upper_mark_eV": -0.1}, "P 3p": {"electrons_per_atom": 2.8, "centre_eV": null, "lower_mark_eV": null, "upper_mark_eV": -5.1}, "S 3p": {"electrons_per_atom": 4.7, "centre_eV": -2.95, "lower_mark_eV": -6.3, "upper_mark_eV": -1.3}}, "shares_within_0.3_eV_of_the_valence_band_top_percent": {"Pu 5f": 88, "S 3p": 9, "Pu 6d": 1, "the rest": 1}, "shares_within_0.3_eV_of_the_conduction_band_bottom_percent": {"Pu 5f": 87, "S 3p": 8, "Pu 6d": 2, "the rest": 2}, "shares_of_the_highest_filled_state_percent": {"Pu 5f": 78, "S 3p": 20, "Pu 6d": 1, "the rest": 1}, "shares_of_the_lowest_empty_state_percent": {"Pu 5f": 88, "S 3p": 5, "Pu 6d": 4, "the rest": 2}}, "structure": {"cell": {"a": 8.9, "b": 17.02, "c": 9.368, "beta": 88.41}, "sites": [["K", "4e", 0.1066, 0.2084, 0.1363], ["K", "4e", 0.2296, 0.0251, 0.5186], ["K", "4e", 0.3925, 0.7023, 0.8627], ["Pu", "4e", 0.278, 0.5101, 0.4665], ["P", "4e", 0.0267, 0.6005, 0.723], ["P", "4e", 0.4905, 0.1058, 0.2468], ["S", "4e", 0.0387, 0.0192, 0.182], ["S", "4e", 0.0681, 0.6286, 0.9264], ["S", "4e", 0.1721, 0.6562, 0.5853], ["S", "4e", 0.1899, 0.1304, 0.8223], ["S", "4e", 0.2865, 0.6208, 0.2238], ["S", "4e", 0.3645, 0.174, 0.3764], ["S", "4e", 0.4533, 0.5144, 0.7469], ["S", "4e", 0.454, 0.1296, 0.0356]], "relaxed_in": "r²SCAN+rVV10", "starting_structure": "a measured one from the Crystallography Open Database"}, "ground_state": {"method": "r²SCAN+rVV10", "program": "our DFT code", "energy_above_hull_meV_per_atom": 0, "magnetic_order": "antiferromagnetic", "kind_of_order_is_decided_in_this_method": false}, "notes_on_the_results": {"notes": ["Part of Pu 6d lies far down, among the s bands, which pull its lower mark down to −14.1 eV, and can pull its centre too, which comes out at −5.31 eV, so neither is given as a value.", "Part of P 3p lies far down, among the s bands, which pull its lower mark down to −13.6 eV, and can pull its centre too, which comes out at −8.35 eV, so neither is given as a value.", "The highest energy at which K 3p holds most of the states is −13.50 eV, with no empty range between that and the next filled states.", "The remaining notes are on the crystal's structure and ground state.", "The ground state's moments on plutonium are the spins alone, without the orbital moments that spin–orbit coupling brings. The real moments on plutonium, and their order, may be quite different, or they may vanish.", "The magnetic order is undecided, since the lowest states are too close to rank with confidence.", "The ground state's band edges weren't searched for again with spin–orbit coupling, so its gap with that may be too wide."]}, "run_times": {"this_property": ["Our DFT code, r²SCAN+rVV10 single point with density of states (56 atoms, 36 k-points, 168-point k-mesh for the density of states, spin-polarised): 28 min on 16 vCPUs (Intel Xeon)."]}}